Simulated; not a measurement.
{"formula": "NbIrCuGa", "space_group": "F-43m", "property": "orbital make-up of the electronic states", "method": {"name": "r²SCAN, with Löwdin's projections of the states", "program": "our DFT code", "known_error": "In our tests on 61 crystals, our DFT code and VASP agreed within 0.05 eV on a centre and 1 point on a share nine times in ten, but another choice of orbitals often changes a share by 10 to 60% of itself, and typically moves a centre by 0.1 eV, or by 0.3 for an early metal's d and 0.7 for a metal's p."}, "notes": ["Our DFT code projects the states on free atoms' orbitals, made orthogonal by Löwdin's method, and our own script averages over energy, so counts and shares are approximate.", "A shell's centre is the mean energy of the middle 80% of its filled states, over all its element's atoms, and its marks are the means around their 10% and 90% points. Its count includes its share of the bonds, so a formally empty shell has one too.", "Energies are from the valence-band top, and states are counted down to −12 eV, or −17 for Nb 4d, Ga 4s and Ga 4p. A shell may have gaps between its marks, so its centre is a mean and needn't be a level. Weight in a distant band can pull a mark far out, and the centre too.", "The shares of the highest filled and the lowest empty state are means over any states that are degenerate with them. Those within 0.3 eV can differ, since a flatter band nearby can outweigh that state.", "The rest of the states lies in shells that aren't named, such as most elements' outer s, or in no orbital, as between the atoms. Most metals' empty p shells aren't projected on, so their neighbours' counts and shares take in part of that weight.", "These states are calculated without spin–orbit coupling, which would split Ir 5d.", "The remaining notes are on the crystal's structure and ground state.", "In an intermetallic compound, boride, carbide or silicide of a transition metal, the gap in r²SCAN can be too wide as well as too narrow."], "values": {"filled_shells": {"Nb 4d": {"electrons_per_atom": 4.3, "centre_eV": -2.99, "lower_mark_eV": -6.1, "upper_mark_eV": -0.4}, "Ir 5d": {"electrons_per_atom": 7.9, "centre_eV": -3.38, "lower_mark_eV": -5.3, "upper_mark_eV": -1.4}, "Cu 3d": {"electrons_per_atom": 9.7, "centre_eV": -3.13, "lower_mark_eV": -4.3, "upper_mark_eV": -1.6}, "Ga 4s": {"electrons_per_atom": 1.1, "centre_eV": -7.73, "lower_mark_eV": -9.4, "upper_mark_eV": -2.7}, "Ga 4p": {"electrons_per_atom": 2.6, "centre_eV": -3.86, "lower_mark_eV": -6.4, "upper_mark_eV": -0.6}}, "shares_within_0.3_eV_of_the_valence_band_top_percent": {"Nb 4d": 46, "Ir 5d": 19, "Cu 3d": 17, "Ga 4p": 13, "the rest": 4}, "shares_within_0.3_eV_of_the_conduction_band_bottom_percent": {"Nb 4d": 64, "Ir 5d": 25, "Ga 4p": 5, "the rest": 6}, "shares_of_the_highest_filled_state_percent": {"Nb 4d": 43, "Ir 5d": 32, "Ga 4p": 12, "Cu 3d": 10, "the rest": 4}, "shares_of_the_lowest_empty_state_percent": {"Nb 4d": 98, "the rest": 2}}, "structure": {"cell": {"a": 6.161}, "sites": [["Nb", "4a", 0, 0, 0], ["Ir", "4c", 0.25, 0.25, 0.25], ["Cu", "4d", 0.75, 0.75, 0.75], ["Ga", "4b", 0.5, 0.5, 0.5]], "relaxed_in": "r²SCAN", "starting_structure": "a calculated one from the Open Quantum Materials Database"}, "ground_state": {"method": "r²SCAN", "program": "our DFT code", "energy_above_hull_meV_per_atom": 85, "magnetic_order": "none"}, "run_times": {"this_property": ["Our DFT code, r²SCAN single point with density of states (4 atoms, 8×8×8 k-mesh, 16×16×16 k-mesh for the density of states): 25 s on 4 vCPUs (Intel Xeon)."]}}